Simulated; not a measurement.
{"formula": "Mn2FeAlO6", "space_group": "P1", "property": "refractive index and optical absorption", "method": {"name": "r²SCAN+U by independent particles, moved to HSE06's gap, without excitons, local fields, phonons or spin–orbit coupling", "program": "our DFT code", "known_error": "We have no test on magnets, and in our tests on 54 other crystals with direct gaps over 1.2 eV, it missed the refractive index measured below the gap by 3% on average."}, "notes": ["HSE06 can hold up moments and open a false gap in a compound that is really a metal, as many with one d electron or a mixed valence are.", "The onsets share the error of HSE06's gap. In our tests on 44 magnetic insulators of 3d metals, HSE06 missed the measured gap, mostly an edge of absorption, by 0.7 eV on average, and was usually too wide.", "Coordinates of k are in the reciprocal axes of the conventional cell.", "The remaining notes are on the crystal's structure and ground state.", "In our tests on oxides, the gap in r²SCAN with a U missed measured ones by 0.5 eV on average, and was about as often too wide as too narrow.", "r²SCAN+U can choose the wrong magnetic order, or give one to a crystal that really has none."], "caution": "Some of these results are doubtful; see the notes after them.", "structure": {"cell": {"a": 4.959, "b": 5.019, "c": 5.295, "alpha": 64.91, "beta": 62.47, "gamma": 60.37}, "sites": [["Mn", "1a", 0, 0, 0], ["Mn", "1a", 0.5028, 0.5009, 0.4863], ["Fe", "1a", 0.7117, 0.7158, 0.8729], ["Al", "1a", 0.1971, 0.2043, 0.3928], ["O", "1a", 0.1113, 0.4195, 0.6695], ["O", "1a", 0.2864, 0.9336, 0.1867], ["O", "1a", 0.401, 0.8108, 0.6867], ["O", "1a", 0.5812, 0.29, 0.2014], ["O", "1a", 0.8166, 0.0947, 0.6999], ["O", "1a", 0.9038, 0.5673, 0.2156]], "relaxed_in": "r²SCAN+U (U = 1.7 eV on Mn and 2.5 eV on Fe)", "starting_structure": "a calculated one from the Alexandria database"}, "values": {"refractive_index_at_long_wavelengths": 2.36, "electronic_permittivity": 5.58, "refractive_index_at_589_nm": 2.69, "refractive_index_at_589_nm_by_polarisation": {"at 36° from b": 2.46, "at 44° from c": 2.63, "at 18° from a": 2.96}, "birefringence_at_long_wavelengths": 0.217, "birefringence_at_589_nm": 0.499, "abbe_number": null, "onset_of_direct_absorption_at_1_per_μm_eV": 1.81, "onset_above_band_gap_eV": 0.04, "onset_of_direct_absorption_at_10_per_μm_eV": 2.49, "direct_absorption_at_589_nm_per_μm": 4.0, "efficiency_of_an_ideal_solar_cell_0.5_μm_thick_by_direct_absorption_percent": 25.5}, "ground_state": {"method": "r²SCAN+U", "program": "our DFT code", "energy_above_hull_meV_per_atom": 50, "magnetic_order": "ferrimagnetic"}, "repeats": [{"of": "an absorption spectrum", "report": ["Where the record gives no value, any figure that this repeat has for it isn't a value either.", "Optical spectrum by independent particles, in VASP with r²SCAN+U, on the structure that r²SCAN+U relaxed in our DFT code, without excitons, local fields, phonons or spin–orbit coupling. It takes from our DFT code what the highest bands add to ε₁. VASP's own direct gap at our DFT code's k-point is 0.55 eV, against 0.45 in our DFT code. VASP's spectrum is moved to the first run's gaps in HSE06, which weren't repeated here.", "It gives: Kane energy of the transition across the least direct gap, 0.05 eV; photon energy at which absorption reaches 1 per μm, 1.88 eV; height of the onset of absorption above the band gap, 0.11 eV; absorption coefficient at 589 nm, 3.06 per μm; spread of the onset of absorption between polarisations, 0.20 eV; refractive index at 589 nm, 2.67; birefringence at 589 nm, 0.450; electronic permittivity by independent particles, 5.47; long-wave birefringence by independent particles, 0.203.", "What follows moves so much on a coarser k-mesh that VASP's result doesn't count as converged, and so it is set aside: limiting solar efficiency of a film 500 nm thick, 23.2% (21.9% on the coarser).", "A run of VASP's spectrum on a denser k-mesh didn't finish."]}], "notes_on_the_results": {"notes": ["Every transition is moved up by 1.35 eV, which makes the least direct gap 1.80 eV, as in HSE06. The band gap in HSE06 is 1.77 eV, and without phonons nothing is absorbed between the two.", "The transition across r²SCAN+U's least direct gap, at a point near k = (0.64, 0.3, 0.33), is weak: its Kane energy 2|p|²/m is 0.05 eV, as a mean over polarisations. No transition at that point up to 3.0 eV higher has a mean Kane energy of 1 eV.", "Some polarisation reaches 1 per μm at 1.80 eV, and at 1.98 eV all of them do, a spread of 0.18 eV. The first polarisation lies at 37° from c and the last at 42° from b, 86° apart.", "Up to 9 eV, the mean ε₂, smoothed by 0.1 eV, has peaks of 4.6 at 2.8 eV and 5.1 at 5.9 eV.", "Light of 589 nm lies above the direct gap, so the index there is the real part of a complex one, which we haven't tested and which can change fast with the wavelength. The mean index rises by 0.3130 from 656 to 486 nm, for an Abbe number of 5.4, which doesn't count, since the crystal absorbs at or near those wavelengths.", "Sunlight (AM1.5G) offers 20.5 mA/cm² above the band gap of 1.77 eV, of which a film 500 nm thick on a mirror, with no reflection at its front, absorbs 18.9. With only the radiative loss of a perfect absorber with that gap, a film's efficiency would be 25.5%. That is as uncertain as the absorption near the edge.", "The shift exceeds the gap that it corrects, so the strength of the absorption near the edge is uncertain. Where that absorption is strong, the index is uncertain too, even at long wavelengths. In a magnet one shift for all transitions is crude, and those within an ion's own shell, which colour many such crystals, are missing."]}, "run_times": {"this_property": ["Our DFT code, HSE06 single point with band energies (10 atoms, 80 k-points, bands at 7 k-points, spin-polarised): 36 s on 16 vCPUs (AMD EPYC).", "Our DFT code, r²SCAN+U single point with independent-particle optics, 2 runs (10 atoms, 448 k-points, spin-polarised): 69 s (1 k-point for the optics, 27 empty bands) and 8.2 min (40 empty bands, k·p interpolation between the k-points) on 16 vCPUs (AMD EPYC).", "Together these used 2.6 vCPU-hours."]}}